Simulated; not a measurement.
{"defect": "interstitial Zn", "place": "0.7 Å into the amorphous SiO₂ from interface 1, amorphous InGaZnO₄ under amorphous SiO₂", "stack": "amorphous SiO₂ on amorphous InGaZnO₄ (model 2)", "series": ["interstitial Zn in a stack of amorphous SiO₂ on amorphous InGaZnO₄ (model 2), by its depth at interface 1, amorphous InGaZnO₄ under amorphous SiO₂"], "model": "The clean cell has 245 atoms and is 11.0 × 11.0 Å in the plane. It repeats 14 Å of amorphous InGaZnO₄ and 13 Å of amorphous SiO₂, with no vacuum. The periodic stack has 14 Å of amorphous InGaZnO₄ and 13 Å of amorphous SiO₂, with two abrupt interfaces and no hydrogen. Both glasses were melted and quenched together, with walls to keep their cations from mixing, on the learned potential NEP89, and then annealed on the learned potential PET-MAD, while a restraint kept the layers from polarising along the normal. This one was chosen from 8 that r²SCAN relaxed, by their energies, gaps, built-in fields and odd coordinations. r²SCAN aged it by keeping whichever of 280 local disturbances lowered it, and relaxed its atoms and its period at a fixed area. It is one model of many possible local structures.", "method": "Plane-wave PAW DFT in our DFT code, with waves that fade out about a cutoff of 510 eV and end at 561, the one k-point (¼, ¼, ¼) and 0.01 eV of Gaussian smearing. The meta-GGA r²SCAN and the screened hybrid HSE06 each relaxed all the atoms, at a fixed lattice. The learned potential PET-MAD, which knows no charge, relaxed 80 starts near this site and proposed 28 forms. Rough neutral single points, and then the relaxed states' orbitals, suggested which charges could be stable with the Fermi level between about -1.4 and 4.2 eV on HSE06's scale below. No charge past ±4 was tried, nor past ±2 in a cell that differs from the clean one only by an O atom or an added H. r²SCAN relaxed the likeliest forms, and some that were built by rule, with the charge +2, +1, 0 or −1. In each charge that it held, it also relaxed any new form among the lowest two that another learned potential found from those forms and 32 or more distortions. That search had two rounds, whose starts and forms are counted together, repeats included. The second had more and other distortions, and handed up to twice as many forms to r²SCAN. HSE06 relaxed the lowest of them and further starts, with the charge +2, +1, 0 or −1. Each charge's lowest state was then solved again, in every functional, with a free spin and a search for lower electronic states. A charge counts only if it stays at the defect. Its periodic images are removed by this study's own solution of Komsa and Pasquarello's model, with a Gaussian charge and a fitted dipole between layers of calculated permittivity, lined up at the far atoms. As a check, HSE06 relaxed each state again in a cell of twice the area, without that search. A layer's band edges are calculated apart, in the same functional on a k-mesh, and lined up by the potential at its inner atoms. They are the bulk material's, and lack a thin layer's confinement, though a monolayer's are those of the lone sheet. A crystal's have r²SCAN's shift from spin–orbit coupling, which nothing else has, and a glass's lie in the tails of its bands. No energy has vibrations or temperature.", "known_errors": "Against 10 measured levels of dangling bonds at Si and SiC under SiO₂, HSE06 was 0.58 eV off on average (28% of the gap). That failed our check, as it did no better between like cases than predicting no change. On Si its +1/0 levels were on average 0.31 eV too low (28%), and its 0/−1 levels 0.13 eV too high (12%). Against 46 measured levels of main-group defects in bulk crystals, placed in the middle of such stacks' channels, HSE06 gave a value for 43, and was 0.13 eV off on average (7% of the gap). That missed our marks, but beat predicting no change between like cases. Against 24 measured levels of transition metals placed likewise, HSE06 was 0.18 eV off on average (13% of the gap). That passed our check. Against 9 measured levels in insulators, which are less surely assigned, HSE06 gave a value for 7, and was 0.54 eV off on average (8% of the insulator's calculated gap), mostly too low. That missed our marks, but beat predicting no change between like cases. Against 36 measured valence offsets at insulators, HSE06 was 0.73 eV off on average (36% of their size), mostly too low. That missed our marks, but beat predicting no change between like cases. HSE06's isotropic hyperfine couplings were a median of 22% from 9 measured ones. That missed our marks, but beat predicting no change between like cases. This stack's HSE06 barrier for holes from amorphous InGaZnO₄ into amorphous SiO₂, as a mean over its interfaces, is 0.48 eV (30%) under one laboratory's measurement. A 4×4 k-mesh moved r²SCAN's formation energies of seven defects by up to 0.03 eV (about 1%) in a stack on Si that is 12 Å wide, and a Si vacancy's by 0.18 eV (about 5%) in one of 11 Å. The search for forms had one round unless the method says two, and it can miss a lower one, above all in a glass. After one round, a harder search put some charge over 0.1 eV lower in r²SCAN in 18 of 70 random defects, by 0.55 eV on average (19% of those formation energies) and up to 1.3. After two, a third round did so in 8 of 50 others, by 0.47 eV on average (23% of those formation energies) and up to 1.0. A state with fewer than two unpaired electrons had our DFT code's light search for lower electronic states, and its standard one lowered none of 180 such states. In 139 defects, VASP's r²SCAN levels on the same structures differed by 0.02 eV on average (0.8% of the first layer's HSE06 gap).", "notes": ["In HSE06 these atoms have left their sites in the clean stack, by up to 1.6 Å: in charge 0, O120. The energies and levels of such a charge include that rearrangement.", "In charge +2 the atoms ended in different forms in HSE06 and r²SCAN, so part of their difference is one of structure.", "In HSE06's charge +2 and 0 the stack has rebonded well beyond the defect, and an atom over 5 Å away has moved by over 1 Å. Its energy and levels include that rearrangement.", "In a cell of twice the area, charge +1 relaxed to other bonds, which is part of its change there.", "In HSE06's charge +2 the atoms that have moved or rebonded reach nearly or right across the cell, so that form may need its own periodic images. ", "The defect may have further levels in its own layer's wider gap, since a charge whose orbital lies in the bands of amorphous InGaZnO₄ can't be kept on it here.", "At a level outside the gap of amorphous InGaZnO₄, one of the two charges would in time give its carrier to those bands. It stays at the defect here, since this thin cell's gap is wider or its own atoms hold it.", "In the cell of twice the area, the stack rearranged far from the defect in charge 0, so that gives no check."], "conventions": "Edges, levels and orbitals count from each functional's own valence edge of amorphous InGaZnO₄, where that layer comes nearest to the defect. A formation energy has the Fermi level there, and exchanges atoms with hcp Zn. A solid element has its r²SCAN structure, a dense k-mesh, and no spin unless it's Cr, Mn, Fe, Co or Ni. A hybrid's energy for a metal is a doubtful zero, as the program often warned there of an unstable state, and its search lowered Co and Ni by 0.1 to 0.3 eV an atom. Atoms keep their numbers in the clean stack. The near atoms' places count from the defect's centre, with z across the layers. Each is at its periodic image nearest that, so a bond may cross the cell's edge. An IAO charge is an atom's charge in our DFT code's intrinsic atomic orbitals. A distortion includes any shift of whole layers against each other, which so small a cell can exaggerate.", "band_edges_eV": {"HSE06": {"amorphous InGaZnO₄": {"valence": 0.0, "conduction": 2.62}, "amorphous SiO₂": {"valence": -1.43, "conduction": 6.04}}, "HISS": {"amorphous InGaZnO₄": {"valence": 0.0, "conduction": 3.55}, "amorphous SiO₂": {"valence": -1.59, "conduction": 6.95}}, "TASK": {"amorphous InGaZnO₄": {"valence": 0.0, "conduction": 2.47}, "amorphous SiO₂": {"valence": -1.66, "conduction": 6.84}}, "r²SCAN": {"amorphous InGaZnO₄": {"valence": 0.0, "conduction": 1.51}, "amorphous SiO₂": {"valence": -1.41, "conduction": 4.95}}}, "lowest held charges as the Fermi level rises through the gap of amorphous InGaZnO₄": {"HSE06": ["+2", "0"], "HISS": ["+2", "0"], "TASK": ["+2", "0"], "r²SCAN": ["+2", "0"]}, "charge_transition_levels": [{"charges": "+2/+1", "eV": {"HSE06": 2.75, "HISS": 3.5, "TASK": 1.51, "r²SCAN": 1.74}, "against amorphous InGaZnO₄": {"over the conduction edge": ["HSE06", "r²SCAN"], "in the gap": ["HISS", "TASK"]}, "in_HSE06": {"both_charges_can_be_the_lowest": false, "note": "The two charges differ in their bonds, so the distortion and any relaxation energy include that rebonding, which may have a barrier.", "from the edges of amorphous InGaZnO₄, eV": {"over_valence": 2.75, "under_conduction": -0.13}, "from the edges of amorphous SiO₂, eV": {"over_valence": 4.19, "under_conduction": 3.29}, "at the fixed atoms of charge +1": {"vertical_level_eV": 1.14, "relaxation_energy_eV": 1.61}}}, {"charges": "+2/0", "eV": {"HSE06": 2.36, "HISS": 3.03, "TASK": 1.41, "r²SCAN": 1.44}, "against amorphous InGaZnO₄": {"in the gap": ["HSE06", "HISS", "TASK", "r²SCAN"]}, "in_HSE06": {"both_charges_can_be_the_lowest": true, "note": "The two charges differ in their bonds, so the distortion and any relaxation energy include that rebonding, which may have a barrier.", "from the edges of amorphous InGaZnO₄, eV": {"over_valence": 2.36, "under_conduction": 0.26}, "from the edges of amorphous SiO₂, eV": {"over_valence": 3.8, "under_conduction": 3.68}}}, {"charges": "+1/0", "eV": {"HSE06": 1.97, "HISS": 2.56, "TASK": 1.32, "r²SCAN": 1.15}, "against amorphous InGaZnO₄": {"in the gap": ["HSE06", "HISS", "TASK", "r²SCAN"]}, "in_HSE06": {"both_charges_can_be_the_lowest": false, "note": "The two charges differ in their bonds, so the distortion and any relaxation energy include that rebonding, which may have a barrier.", "from the edges of amorphous InGaZnO₄, eV": {"over_valence": 1.97, "under_conduction": 0.65}, "from the edges of amorphous SiO₂, eV": {"over_valence": 3.41, "under_conduction": 4.07}, "at the fixed atoms of charge 0": {"vertical_level_eV": 0.67, "relaxation_energy_eV": 1.3}}}], "U = E(q+1) + E(q−1) − 2E(q), in eV, by q": {"+1": {"HSE06": -0.78, "HISS": -0.94, "TASK": -0.19, "r²SCAN": -0.58}}, "charges_tried_and_not_held": {"HSE06": {"−1": "an electron lay in the stack's own empty states, wholly or in part"}, "r²SCAN": {"−1": "an electron lay in the stack's own empty states, wholly or in part"}}, "agreement_of_the_functionals": {"formation_energies_of_one_sign": "3 of 3"}, "run_times": ["r²SCAN relaxation in our DFT code, 16 runs (245 to 246 atoms): 64 to 833 s each on 16 vCPUs (AMD EPYC, AMD EPYC 9755, Intel Xeon).", "search of the defect's forms with the learned potential PET-MAD, 2 runs (246 atoms): 393 to 519 s each on 16 vCPUs (AMD EPYC).", "r²SCAN single point with a search for lower states in our DFT code, 4 runs (245 to 246 atoms): 119 to 421 s each on 16 vCPUs (AMD EPYC, AMD EPYC 9755).", "r²SCAN rough single points on the proposed forms in our DFT code, 5 runs (246 atoms): 53 to 290 s each on 16 vCPUs (AMD EPYC, Intel Xeon).", "relaxations with a learned potential, and not DFT, 6 runs (246 atoms): 9 to 16 s each on one shared H100.", "HSE06 relaxation in our DFT code, 4 runs (245 to 246 atoms): 403 to 555 s each on 16 vCPUs (AMD EPYC).", "HSE06 single point with a search for lower states in our DFT code (245 atoms): 36 s on one H200.", "HSE06 relaxation in our DFT code, 2 runs (246 atoms): 977 to 1,218 s each on 32 vCPUs (AMD EPYC 9755, Intel Xeon).", "HSE06 single point with a search for lower states in our DFT code, 5 runs (246 atoms): 689 to 994 s each on 32 vCPUs (AMD EPYC, Intel Xeon).", "HISS single point with a search for lower states in our DFT code, 3 runs (246 atoms): 739 to 1,020 s each on 32 vCPUs (AMD EPYC).", "HISS single point with a search for lower states in our DFT code (245 atoms): 61 s on one H200.", "TASK single point with a search for lower states in our DFT code, 4 runs (245 to 246 atoms): 131 to 444 s each on 16 vCPUs (AMD EPYC, Intel Xeon).", "HSE06 relaxation in our DFT code (490 atoms): 28 s on one H200.", "HSE06 relaxation in our DFT code, 3 runs (491 atoms): 57 to 122 s each on one H100."]}